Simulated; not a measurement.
{"formula": "FeO", "space_group": "C2/m", "property": "the elastic constants, and the bulk, shear and Young's moduli", "method": {"name": "small strains, starting from the crystal as relaxed in r²SCAN+U (U = 2.5 eV on Fe)", "program": "our DFT code", "run_in": "r²SCAN+U", "as_run": ["Our DFT code strained the relaxed crystal, in r²SCAN+U."], "by_quantity": ["bulk modulus: r²SCAN+U, Hill's mean"], "in_general": "The cell is strained slightly along each independent direction, its atoms are relaxed, and the elastic constants are read from the stresses, in the ground state's own method and magnetic order. The moduli are Hill's means for a dense polycrystal at 0 K. They say how a perfect crystal gives at first, and nothing of when it yields or breaks. Our DFT code, VASP or ABINIT gives the forces and stresses, and our own scripts fit the constants to them. Outside our DFT code they also relax the atoms, and they correct VASP's stress for its cutoff.", "caveats": ["Real wüstite lacks some of its Fe. This is ideal FeO, starting from the slightly rhombohedral cell that was measured at 10 K."]}, "notes": ["Our DFT code strained the relaxed crystal, in r²SCAN+U."], "structure": {"cell": {"a": 5.113, "b": 3.202, "c": 3.185, "beta": 127.23}, "sites": [["Fe", "2a", 0, 0, 0], ["O", "2d", 0, 0.5, 0.5]], "relaxed_in": "r²SCAN+U (U = 2.5 eV on Fe)", "starting_structure": "a measured one from the Crystallography Open Database"}, "values": {"bulk_modulus_in_GPa": 159, "shear_modulus_in_GPa": 56, "Young's_modulus_in_GPa": 151}, "notes_on_the_results": {"notes": ["Elastic constants in GPa (atoms relaxed under strains of about 1%, x along a and y in the plane of a and b): C₁₁ = 313, C₁₂ = 122, C₁₃ = 142, C₂₂ = 180, C₂₃ = 150, C₃₃ = 275, C₄₄ = 81.9, C₅₅ = 60.2, C₆₆ = 46.8, C₁₅ = 62.7, C₂₅ = 25.3, C₃₅ = 40.9, C₄₆ = −9.6.", "A polycrystal, by Hill's mean: bulk modulus 159 GPa, shear modulus 56.2 GPa, Young's modulus 151 GPa, Poisson's ratio 0.34."]}, "run_times": {"this_calculation": ["Our DFT code, r²SCAN+U relaxation in a fixed cell for the elastic constants, 9 runs (4 atoms, 486 k-points, spin-polarised, 1 step): 5 to 31 s each on 16 vCPUs (Intel Xeon), summing to 1.9 min."]}}